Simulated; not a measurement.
{"formula": "CsErSiS4", "space_group": "P2_12_12_1", "property": "relaxed structure and formation energy", "method": {"name": "r²SCAN+rVV10", "program": "our DFT code", "known_error": "On compounds with a large volume per atom in our tests, it missed measured formation enthalpies by 0.06 eV per atom and volumes by 1.7% on average. Its competing phases and elements may have used any of our builds. Put on one zero, their energies agreed within 0.13 meV per atom in nine of ten, but about one magnetic run in fifty ended in another state."}, "notes": ["A learned potential took the relaxation's first steps, and DFT finished it. No distortion of lower symmetry was looked for, except any that an order of spins or orbitals brings, so the crystal may be unstable against one.", "The hull is built from a list of measured and predicted phases of these elements, in the same method. Most of those were relaxed by a learned potential and then loosely by DFT, which in a few left the potential's cell as it was.", "A label such as S1 counts that element's sites, in the structure's order.", "Er is calculated as trivalent, with its 4f electrons held in the core, so their moment and levels are left out. Its PAW file is pslibrary's, regenerated with an added f projector that was set by agreement with VASP.", "Holding 4f in the core leaves false steps in formation energy from one lanthanide to the next. The energy above the hull mostly cancels these steps. A frozen 4f shell overstates the lanthanides' contraction. In our r²SCAN tests against measured cells, insulators' volumes were typically 2% too large with Pr or Nd and 1 to 2% too small with Dy to Tm, against 0.5% too large with Y, La or Lu.", "The gap in r²SCAN+rVV10 is usually too narrow, but the 4f levels that are left out, above all Pr's and Tb's, can really lie inside a wide gap, and make the real one narrower still."], "structure": {"cell": {"a": 6.267, "b": 6.633, "c": 17.537}, "sites": [["Cs", "4a", 0.001, 0.0102, 0.0309], ["Er", "4a", 0.2078, 0.5186, 0.7281], ["Si", "4a", 0.2098, 0.0205, 0.3324], ["S", "4a", 0.0571, 0.5155, 0.0955], ["S", "4a", 0.0641, 0.7465, 0.8528], ["S", "4a", 0.1021, 0.2459, 0.8437], ["S", "4a", 0.1055, 0.0769, 0.2196]], "relaxed_in": "r²SCAN+rVV10", "before_relaxation": {"source": "a measured one from the Crystallography Open Database", "space_group": "P2_12_12_1", "cell": {"a": 6.317, "b": 6.653, "c": 17.659}, "sites": [["Cs", "4a", 0.0046, 0.0082, 0.0316], ["Er", "4a", 0.208, 0.5195, 0.7282], ["Si", "4a", 0.2083, 0.0171, 0.3329], ["S", "4a", 0.0547, 0.5135, 0.0956], ["S", "4a", 0.0661, 0.7495, 0.8525], ["S", "4a", 0.1017, 0.2458, 0.8443], ["S", "4a", 0.1077, 0.074, 0.2197]]}}, "values": {"formation_energy_eV_per_atom": -1.684, "energy_above_hull_meV_per_atom": 0, "band_gap_eV": 3.3, "gap_is_direct": false, "least_direct_gap_eV": 3.34, "density_g_per_cm3": 4.16, "volume_Å3_per_atom": 26.04, "magnetic_order_without_4f_moments": "none", "dimensions_of_bonding": 3, "is_polar": false, "nearest_neighbours_Å": {"Si–S": 2.1, "Er–S": 2.73, "Cs–S": 3.4}, "neighbours": {"Cs": "9 S at 3.40 to 4.13 Å and 1 Si at 3.93 Å [1 more S at 4.42 Å]", "Er": "7 S at 2.73 to 2.93 Å", "Si": "4 S (1 at 2.10, 1 at 2.12 and 2 at 2.13 Å) [SiS₄ tetrahedron, angles 103 to 116°]", "S1": "1 Si at 2.10 Å, 1 Er at 2.76 Å and 4 Cs (1 at 3.49, 2 at 3.56 and 1 at 4.13 Å)", "S2 and S3": "1 Si at 2.13 Å, 2 Er at 2.76 to 2.86 Å and 2 Cs at 3.60 to 3.81 Å", "S4": "1 Si at 2.12 Å, 2 Er at 2.73 and 2.93 Å and 1 Cs at 3.40 Å"}, "shortest_distances_of_other_pairs_Å": {"Er–Si": 3.31}, "lowest_mixture_of_other_formulas": [{"formula": "Cs2Si2S5", "space_group": "C2/c", "share_of_atoms": 0.643, "formation_energy_eV_per_atom": -1.208, "structure_is_by_analogy": true}, {"formula": "Er2S3", "space_group": "Pnma", "share_of_atoms": 0.357, "formation_energy_eV_per_atom": -2.423, "structure_is_from": "the Materials Project"}], "energy_above_that_mixture_meV_per_atom": -42}, "measured": ["Measured at an unlisted temperature: a = 6.317 Å, b = 6.653 Å and c = 17.659 Å (Hartenbach and Schleid, Zeitschrift für anorganische und allgemeine Chemie 629, 394, 2003; COD 1535046). The relaxed volume is 1.8% smaller. In the measured cell, the relaxed fractional coordinates put every atom within 0.03 Å of its measured place.", "Measured on CsErSiS4 (phase not stated): density 4.085 g/cm³ (X-ray density, orthorhombic).", "Measured on CsErSiS4 (orthorhombic): density 4.085 g/cm³ (from X-ray cell).", "Measured: volume 26.51 Å³/atom (diffraction)."], "notes_on_the_results": {"notes": ["Through its 7 S, Er shares edges with 2 Er and 3 Si, and corners with 2 Er and 1 Si. Through its 4 S, Si shares edges with 3 Er, and a corner with 1 Er. That count leaves out Cs.", "The formation energy is relative to bcc Cs, hcp Er (taken without spin, though weak 5d moments would lower that metal by about 20 meV per atom in r²SCAN with 4f frozen), diamond Si and orthorhombic S₈.", "Another structure of this formula, one built by analogy with a form of CsCeSiS₄, in space group Pnma, lies 10 meV per atom above the crystal.", "The relaxed crystal is itself among the listed phases, one from the Materials Project, and the Materials Project or the COD lists a sample in its space group.", "No moments survive from a start with parallel spins.", "The band gap is indirect, from a point near k = (0.33, 0, 0) to the zone-boundary point k = (0.5, 0, 0.5). At their nearest, the two edges' k-points lie 0.24 Å⁻¹ apart. The least direct gap lies at the zone-boundary point k = (0.5, 0, 0.5). Here k is in the reciprocal axes of the conventional cell."]}, "run_times": {"relaxation_and_ground_state": ["The learned potential PET-OMat, first guess at the structure, which DFT may not use (28 atoms): 12 s on 4 vCPUs (AMD EPYC).", "Our DFT code, r²SCAN+rVV10 single point, 2 runs (28 atoms): 20 s (12 k-points, spin-polarised) and 23 s (60 k-points) on 16 vCPUs (AMD EPYC).", "Our DFT code, r²SCAN+rVV10 relaxation (28 atoms, 12 k-points, 6 steps): 34 s on 16 vCPUs (AMD EPYC).", "Our DFT code, r²SCAN+rVV10 single point with band energies, 3 runs (28 atoms, 18 k-points): from 19 s (bands at 14 k-points) to 31 s (bands at 36 k-points) on 16 vCPUs (AMD EPYC), summing to 69 s.", "Together these used 40 vCPU-minutes."]}}